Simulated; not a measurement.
{"formula": "HgCdSe2", "space_group": "R3m", "property": "phonon spectrum", "method": {"name": "harmonic phonons by finite displacements in r²SCAN+rVV10", "program": "The DFT code for the forces and phonopy 4.13 for the interpolation, with our own scripts for the force constants and sums", "known_error": "In our tests on crystals that r²SCAN makes metals without moments, the entropy at 298 K was typically 2% from the measured one and at worst 13% too low (13 crystals), the highest optical frequency at Γ, without any longitudinal shift, typically 4% and at worst 14% (14), and the zone's boundary wasn't tested."}, "notes": ["The force constants are from frozen waves at 8 distinct wavevectors, on a superlattice that is at least 17 Å across. The softest waves were calculated again with more k-points.", "The electrons are smeared by 0.15 eV, which weakens any anomaly that comes from the Fermi surface.", "The sums over the modes are given whether or not the crystal survives to each temperature, and leave out anharmonicity, thermal expansion and the electrons' part.", "The k-points can move a metal's low modes far: in our tests a denser mesh raised one by half in one metal, and made a large imaginary one real in another.", "An instability that the Fermi surface causes between the calculated wavevectors could be missed, as could a weak one to a uniform strain.", "The Debye temperature is that of a Debye spectrum with the same mean frequency, and can lie far from the usual one, which rests on the sound waves.", "A negative frequency is an imaginary one.", "Wavevectors q are in the reciprocal axes of the conventional cell.", "The values leave out spin–orbit coupling."], "caution": "Some of these results are doubtful; see the notes after them.", "structure": {"cell": {"a": 4.334, "c": 21.164}, "sites": [["Hg", "3a", 0, 0, 0], ["Cd", "3a", 0, 0, 0.4992], ["Se", "3a", 0, 0, 0.1258], ["Se", "3a", 0, 0, 0.6243]], "relaxed_in": "r²SCAN+rVV10", "starting_structure": "a calculated one from the Alexandria database"}, "values": {"has_imaginary_modes": false, "highest_frequency_cm-1": 194, "optical_frequencies_at_gamma_cm-1": [22, 22, 99, 135, 135, 148, 174, 174, 185], "frequencies_at_zone_boundary_cm-1": {"q = (0, 1/2, 1)": [13, 16, 29, 33, 99, 123, 157, 160, 173, 178, 183, 186], "q = (1/2, 0, 1/2)": [17, 30, 38, 46, 94, 116, 160, 165, 174, 179, 181, 190], "q = (0, 0, 3/2)": [17, 17, 25, 25, 64, 84, 138, 138, 173, 173, 175, 193]}, "dispersion_cm-1": {"(ζ, 0, 0)": {"ζ = 0": [0, 0, 0, 22, 22, 99, 135, 135, 148, 173, 173, 185], "ζ = 3/8*": [18, 28, 36, 41, 89, 113, 156, 162, 169, 181, 182, 193], "ζ = 3/4": [20, 25, 35, 42, 78, 97, 150, 157, 174, 177, 177, 193], "ζ = 9/8*": [8, 28, 28, 35, 58, 91, 141, 147, 168, 174, 178, 191], "ζ = 3/2": [13, 16, 29, 33, 99, 123, 157, 160, 173, 178, 183, 186]}, "(ζ, ζ, 0)": {"ζ = 0": [0, 0, 0, 22, 22, 99, 135, 135, 148, 173, 173, 185], "ζ = 1/6*": [19, 26, 38, 45, 76, 105, 152, 159, 167, 179, 181, 192], "ζ = 1/4": [23, 25, 42, 52, 92, 114, 160, 165, 170, 179, 183, 193], "ζ = 1/3*": [15, 23, 39, 52, 97, 118, 165, 167, 169, 177, 182, 194], "ζ = 1/2": [13, 16, 29, 33, 99, 123, 157, 160, 173, 178, 183, 186]}, "(0, 0, ζ)": {"ζ = 0": [0, 0, 0, 22, 22, 99, 135, 135, 148, 173, 173, 185], "ζ = 3/8*": [-4, -4, 20, 24, 24, 98, 136, 136, 152, 173, 173, 186], "ζ = 3/4*": [2, 2, 26, 26, 39, 95, 137, 137, 162, 173, 173, 189], "ζ = 9/8*": [13, 13, 27, 27, 55, 89, 137, 137, 171, 173, 173, 192], "ζ = 3/2": [17, 17, 25, 25, 64, 84, 138, 138, 173, 173, 175, 193]}}, "density_of_states": {"bin_width_cm-1": 10, "percent_of_modes": [0, 6, 11, 9, 6, 2, 1, 1, 2, 6, 2, 4, 0, 1, 2, 8, 10, 15, 8, 7]}, "mean_frequency_cm-1": 112, "mean_frequency_by_element_cm-1": {"Hg": 58, "Cd": 98, "Se": 147}, "debye_temperature_of_the_mean_frequency_K": 215, "widest_gap_cm-1": 12, "branch_groups": [{"branches": 6, "range_cm-1": [0, 123], "kinetic_energy_percent": {"Hg": 44, "Cd": 35, "Se": 21}}, {"branches": 6, "range_cm-1": [135, 194], "kinetic_energy_percent": {"Se": 79, "Cd": 15}}], "zero_point_energy_meV_per_atom": 20.9, "vibrational_free_energy_meV_per_atom": {"50 K": 18, "100 K": 9, "200 K": -24, "298 K": -67, "600 K": -246, "1000 K": -542}, "vibrational_entropy_J_per_K_mol_atoms": {"50 K": 12.0, "100 K": 23.1, "200 K": 38.1, "298 K": 47.5, "600 K": 64.7, "1000 K": 77.4}, "isochoric_heat_capacity_J_per_K_mol_atoms": {"50 K": 12.3, "100 K": 19.4, "200 K": 23.3, "298 K": 24.2, "600 K": 24.7, "1000 K": 24.9}, "isochoric_specific_heat_at_298_K_J_per_g_K": 0.205, "mean_on_site_force_constant_N_per_m": {"Hg": 67, "Cd": 87, "Se": 113}, "rms_displacement_along_one_axis_at_298_K_Å": null, "rms_displacement_along_one_axis_at_0_K_Å": null, "rms_displacement_by_axis_at_298_K_Å": null}, "ground_state": {"method": "r²SCAN+rVV10", "program": "dft", "energy_above_hull_meV_per_atom": 16, "magnetic_order": "none"}, "notes_on_the_results": {"notes": ["No mode is imaginary at the wavevectors that were calculated. Between them the interpolation dips to 5i cm⁻¹ in a few modes, which is probably its own error. Calculated directly at q = (0, 0, 1/2), where it gave 5i, the lowest mode is 10 cm⁻¹.", "The zone's boundary is listed only where a wave doubles the cell. The softest mode there has 84% of its kinetic energy on Hg and 16% on Se, and moves the atoms mostly perpendicular to c. Hg moves furthest.", "The displacements are unsettled and may be far off, and the sums at 50 to 200 K are less sure than the rest, since they rest on the longest waves, which the interpolation makes too soft.", "It's calculated as a metal, without LO–TO splitting, so if the real crystal has a gap, the top of each band of modes may be too low.", "The dispersion's lines are in the reciprocal axes of the conventional cell, and run from Γ up to the wave that doubles the primitive cell. A point with * is interpolated, which is least sure for the lowest branches, and can make a real mode imaginary. Here the interpolation may well make the lowest modes too soft.", "The remaining notes are on the crystal's structure and ground state.", "The ground state's bands, in r²SCAN+rVV10, touch or overlap only slightly, and that functional can close a real gap."]}, "run_times": {"this_property": ["r²SCAN+rVV10 single point, 2 runs (4 atoms): 21 s (1,350 k-points) and 39 s (1,600 k-points) on 4 vCPUs.", "r²SCAN+rVV10 single point, 81 runs: from 21 s (4 atoms, 3,136 k-points) to 3.5 min (16 atoms, 400 k-points) on 16 vCPUs, summing to 1.8 h.", "phonopy, phonon spectrum and thermal properties from given force constants (4 atoms): 2 s on 4 vCPUs (AMD EPYC).", "phonopy, phonon density of states from given force constants (4 atoms): 2 s on 4 vCPUs (AMD EPYC).", "phonopy, phonon dispersion from given force constants (4 atoms): 1 s on 4 vCPUs (AMD EPYC).", "Together these used 29 vCPU-hours."]}}